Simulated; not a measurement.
{"formula": "CuZnSnO4", "space_group": "Imma", "property": "relaxed structure and formation energy", "method": {"name": "r²SCAN", "program": "dft", "known_error": "On oxides and halides in our tests, it missed measured formation enthalpies by 0.07 eV per atom and volumes by 1% on average. Its competing phases and elements may have used any of our builds. Put on one zero, their energies agreed within 0.13 meV per atom in nine of ten, but about one magnetic run in fifty ended in another state."}, "notes": ["A learned potential took the relaxation's first steps, and DFT finished it. No distortion of lower symmetry was looked for, except any that an order of spins or orbitals brings, so the crystal may be unstable against one.", "The values with spin–orbit coupling rest on a further run, with no atom moved and the spins started along c. All the others leave it out.", "The hull is built from a list of measured and predicted phases of these elements, in the same method. Most of those were relaxed by a learned potential and then loosely by DFT, which in a few left the potential's cell as it was.", "In our tests the cohesive energies of 22 transition metals missed by 0.4 eV per atom on average, and a compound carries its elements' errors in proportion.", "A label such as O1 counts that element's sites, in the structure's order.", "The formation energy is relative to fcc Cu, hcp Zn, grey Sn and O₂ molecules.", "Our list of phases has no other structure of this formula, so none was compared.", "Its gap is called direct or indirect in the zone of the magnetic cell, which is twice as large as the crystal's primitive cell and folds its bands.", "r²SCAN can choose the wrong magnetic order, or give one to a crystal that really has none."], "caution": "Some of these results are doubtful; see the notes after them.", "structure": {"cell": {"a": 5.798, "b": 6.123, "c": 9.111}, "sites": [["Cu", "4c", 0.25, 0.25, 0.25], ["Zn", "4e", 0, 0.25, 0.653], ["Sn", "4a", 0, 0, 0], ["O", "8h", 0, 0.0292, 0.2283], ["O", "8i", 0.2371, 0.25, 0.9851]], "relaxed_in": "r²SCAN", "before_relaxation": {"source": "a calculated one from the Alexandria database", "space_group": "Imma", "cell": {"a": 5.876, "b": 6.202, "c": 9.275}, "sites": [["Cu", "4c", 0.25, 0.25, 0.25], ["Zn", "4e", 0, 0.25, 0.6535], ["Sn", "4a", 0, 0, 0], ["O", "8h", 0, 0.0292, 0.2276], ["O", "8i", 0.2376, 0.25, 0.9849]]}}, "values": {"formation_energy_eV_per_atom": -1.449, "energy_above_hull_meV_per_atom": 40, "cohesive_energy_eV_per_atom": 4.3, "band_gap_eV": 1.29, "gap_is_direct": true, "least_direct_gap_eV": 1.29, "density_g_per_cm3": 6.4, "volume_Å3_per_atom": 11.55, "magnetic_order": "antiferromagnetic", "kind_of_order_is_decided_in_this_method": true, "net_moment_μB_per_formula_unit": 0.0, "formation_energy_with_spin_orbit_eV_per_atom": -1.445, "band_gap_with_spin_orbit_eV": 1.29, "dimensions_of_bonding": 3, "is_polar": false, "nearest_neighbours_Å": {"Zn–O": 1.98, "Cu–O": 1.99, "Sn–O": 2.06}, "neighbours": {"Cu": "6 O (4 at 1.99 and 2 at 2.41 Å) [CuO₆ octahedron, uneven bonds, angles 83 to 97°]", "Zn": "4 O (2 at 1.98 and 2 at 2.02 Å) [ZnO₄ tetrahedron, angles 101 to 115°]", "Sn": "6 O (4 at 2.06 and 2 at 2.09 Å) [SnO₆ octahedron, angles 84 to 96°]", "O1": "2 Cu at 1.99 Å, 1 Zn at 2.02 Å and 1 Sn at 2.09 Å", "O2": "1 Zn at 1.98 Å, 2 Sn at 2.06 Å and 1 Cu at 2.41 Å"}, "shortest_distances_of_other_pairs_Å": {"Cu–Cu": 2.9, "Sn–Sn": 3.06, "Cu–Sn": 3.1, "Zn–Zn": 3.4, "Cu–Zn": 3.5, "Zn–Sn": 3.51}, "lowest_mixture_of_other_formulas": [{"formula": "SnO2", "space_group": "P4_2/mnm", "share_of_atoms": 0.429, "formation_energy_eV_per_atom": -1.869, "structure_is_from": "the Materials Project"}, {"formula": "CuO", "space_group": "C2/c", "share_of_atoms": 0.286, "formation_energy_eV_per_atom": -0.771, "structure_is_from": "the Materials Project"}, {"formula": "ZnO", "space_group": "P6_3mc", "share_of_atoms": 0.286, "formation_energy_eV_per_atom": -1.636, "structure_is_from": "the Materials Project"}], "energy_above_that_mixture_meV_per_atom": 40}, "notes_on_the_results": {"notes": ["Through its 6 O, Cu shares edges with 2 Cu and 4 Sn, and corners with 6 Zn. Through its 4 O, Zn shares corners with 6 Cu and 6 Sn. Through its 6 O, Sn shares edges with 4 Cu and 2 Sn, and corners with 6 Zn.", "Without a U, the gap in r²SCAN of a compound with moments on an open d shell can be several times too narrow."]}, "run_times": {"relaxation_and_ground_state": ["The learned potential PET-MAD, first guess at the structure, which DFT may not use (14 atoms): 13 s on 4 vCPUs (AMD EPYC).", "r²SCAN single point, 7 runs: from 9 s (14 atoms, 72 k-points, light settings) to 21 s (28 atoms, 36 k-points, spin-polarised, light settings) on 4 vCPUs (AMD EPYC), summing to 1.8 min.", "r²SCAN single point, 9 runs (spin-polarised): from 9 s (28 atoms, 32 k-points, light settings) to 64 s (28 atoms, 128 k-points) on 16 vCPUs (AMD EPYC), summing to 2.9 min.", "r²SCAN relaxation, 2 runs (spin-polarised): 14 s (14 atoms, 72 k-points, 6 steps) and 36 s (28 atoms, 30 k-points, 7 steps) on 16 vCPUs (AMD EPYC).", "r²SCAN single point with band energies, 3 runs (28 atoms, spin-polarised): from 23 s (24 k-points, bands at 12 k-points) to 97 s (128 k-points, bands at 77 k-points) on 16 vCPUs (AMD EPYC), summing to 2.9 min.", "r²SCAN+SOC single point with band energies (28 atoms, 24 k-points, bands at 12 k-points): 3.0 min on 16 vCPUs (AMD EPYC).", "Together these used 2.7 vCPU-hours."]}}